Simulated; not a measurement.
{"formula": "Zr6Rh2N", "space_group": "C2/m", "property": "orbital make-up of the electronic states", "method": {"name": "r²SCAN, with Löwdin's projections of the states", "program": "our DFT code", "known_error": "In our tests on 61 crystals, our DFT code and VASP agreed within 0.05 eV on a centre and 1 point on a share nine times in ten, but another choice of orbitals often changes a share by 10 to 60% of itself, and typically moves a centre by 0.1 eV, or by 0.3 for an early metal's d and 0.7 for a metal's p."}, "notes": ["Our DFT code projects the states on free atoms' orbitals, made orthogonal by Löwdin's method, and our own script averages over energy, so counts and shares are approximate.", "A shell's centre is the mean energy of the middle 80% of its filled states, over all its element's atoms, and its marks are the means around their 10% and 90% points. Its count includes its share of the bonds, so a formally empty shell has one too.", "What a shell has below the lowest energy that is counted, as in the 2s bands of N, O and F, is left out, so its count can be short.", "Energies are from the Fermi level, and states are counted down to −12 eV. A shell may have gaps between its marks, so its centre is a mean and needn't be a level. Weight in a distant band can pull a mark far out, and the centre too.", "Densities of states are of both spins, and are converged to about 5%, except beside narrow peaks and in dips. Those at the Fermi level are averaged over about 0.1 eV, so beside a steep edge they take in its tail.", "The rest of the states lies in shells that aren't named, such as most elements' outer s, or in no orbital, as between the atoms. Most metals' empty p shells aren't projected on, so their neighbours' counts and shares take in part of that weight."], "structure": {"cell": {"a": 11.229, "b": 3.344, "c": 9.028, "beta": 90.09}, "sites": [["Zr", "4i", 0.0649, 0, 0.7642], ["Zr", "4i", 0.3679, 0, 0.5557], ["Zr", "4i", 0.3688, 0, 0.9406], ["Rh", "4i", 0.2404, 0, 0.2667], ["N", "2a", 0, 0, 0]], "relaxed_in": "r²SCAN", "starting_structure": "a calculated one from the Alexandria database"}, "values": {"filled_shells": {"Zr 4d": {"electrons_per_atom": 2.9, "centre_eV": -1.92, "lower_mark_eV": -4.5, "upper_mark_eV": -0.3}, "Rh 4d": {"electrons_per_atom": 8.2, "centre_eV": -3.16, "lower_mark_eV": -3.9, "upper_mark_eV": -1.8}, "N 2p": {"electrons_per_atom": 4.1, "centre_eV": -4.85, "lower_mark_eV": -5.6, "upper_mark_eV": -2.8}}, "states_at_the_fermi_level_per_eV_per_atom": 0.87, "mean_states_per_eV_per_atom_in_ranges_from_the_fermi_level": {"−1.5 to 0 eV": 0.84, "−0.3 to 0 eV": 0.87, "0 to 0.3 eV": 0.78, "0 to 1.5 eV": 0.82}, "shares_at_the_fermi_level_percent": {"Zr 4d": 75, "Rh 4d": 11, "N 2p": 1, "the rest": 13}, "states_at_the_fermi_level_per_eV_per_atom_of_its_element": {"Zr 4d": 0.98, "Rh 4d": 0.43, "N 2p": 0.073}}, "ground_state": {"method": "r²SCAN", "program": "our DFT code", "energy_above_hull_meV_per_atom": 10, "magnetic_order": "none"}, "notes_on_the_results": {"notes": ["Within 1.5 eV of the Fermi level the density of states, per eV and atom and averaged over about 0.1 eV, is highest (1.18) at +1.20 eV. Within 1.5 eV of the Fermi level it is lowest (0.42) at −1.25 eV."]}, "run_times": {"this_property": ["Our DFT code, r²SCAN single point with density of states (9 atoms, 484 k-points, 3,200-point k-mesh for the density of states): 51 s on 16 vCPUs (AMD EPYC)."]}}